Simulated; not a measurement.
{"formula": "CaMnPdAs2", "space_group": "I-4m2", "property": "band gap", "method": {"name": "HSE06, without phonons or spin–orbit coupling", "program": "dft", "known_error": "In our tests HSE06 closed several narrow gaps, of up to 0.3 eV, and an optical one of 0.75 eV. A zero can also be false where the real crystal has a lower symmetry."}, "notes": ["The run keeps the crystal's symmetry, so it could miss a gap that needs orbitals or charges to order.", "The remaining notes are on the crystal's structure and ground state.", "r²SCAN can give a metal moments that are too large, or that the real one lacks, and can choose the wrong order."], "structure": {"cell": {"a": 4.137, "c": 11.257}, "sites": [["Ca", "2a", 0, 0, 0], ["Mn", "2c", 0, 0.5, 0.25], ["Pd", "2d", 0, 0.5, 0.75], ["As", "4e", 0, 0, 0.3815]], "relaxed_in": "r²SCAN", "starting_structure": "a calculated one from the Alexandria database"}, "values": {"band_gap_eV": 0.0}, "ground_state": {"method": "r²SCAN", "program": "dft", "energy_above_hull_meV_per_atom": 88, "band_gap_eV": 0.0, "magnetic_order": "ferromagnetic"}, "notes_on_the_results": {"notes": ["Neither spin has a gap at the Fermi level in HSE06."]}, "run_times": {"this_property": ["HSE06 single point with band energies (5 atoms, 147 k-points, bands at 11 k-points, spin-polarised): 34 s on 16 vCPUs (AMD EPYC).", "HSE06 single point (5 atoms, 147 k-points, spin-polarised): 29 s on 16 vCPUs (AMD EPYC).", "Together these used 17 vCPU-minutes."]}}